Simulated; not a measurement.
{"fragment": "Ir(PF3)4", "formula": "IrP4F12", "covered_by": "N*, 6 in the cell, or 3.7 a nm²", "face": "Ir(111)", "about": "Part of a network of reactions for the thermal atomic layer deposition of Ir on itself. The slab was cut from the crystal at rev-vdW-DF2's lattice (a = 3.859 Å), and is 11.1 Å thick, with its lowest 67% of atoms held. In rev-vdW-DF2's tests of this slab with Cl, CO and an adatom, a finer k-mesh than the energies' moved an energy of adsorption by up to 0.02 eV (1.0%), a wider cell (where the site was the same) by 0.05 eV (2.3%), and more held layers by 0.06 eV (2.9%), where the percentages are of those energies' mean size.", "method": "Plane-wave PAW DFT in our DFT code. rev-vdW-DF2 made the structures and vibrations, from starts that learned potentials proposed, and r²SCAN+rVV10, optB88-vdW and RPBE are single points on those structures. optB88-vdW is close kin to rev-vdW-DF2, so their agreement shows little. RPBE has no dispersion, so it binds large fragments too weakly, to the slab and to each other. A star marks what is adsorbed. Energies are electronic, with no zero-point energy unless they say so. PET-MAD ran with D3 dispersion. The slab is Ir150, with its lowest 100 atoms held, in a cell of 1.61 nm² by 30 Å, with a dipole correction. Its k-mesh is 2×2 shifted for structures and 3×3 shifted for energies, which are extrapolated from a Gaussian smearing of 0.2 eV. Each energy had a search for lower electronic states. rev-vdW-DF2's also tested for a magnet, and the other methods have spin only where it found one. In a bond or a structure the slab's atoms are marked (s) and the layer's (l), and z is from the slab's highest atom under the layer alone. Atoms count as bonded within 1.22 times the sum of their covalent radii plus 0.1 Å, and hollows of different stacking aren't told apart. Wavenumbers are with the slab held still, so by the reduced mass the stretch of a bond to one of its atoms is too low, by up to about half where that atom is much the lighter. The layer is held still too, so the stretch of a heavy atom's bond to one of its light atoms can be several times too low. The layer's copies are spectators, and whatever the equation names is added to them. Every structure has that same count, which stay whole on the slab but are arranged anew, and its energy is taken against the layer alone, as its own search arranged it, which needn't be the lowest way. What is added can squeeze the spectators into the rest of a small cell, which can cost more than on a wide face at this coverage. Only a metal atom that is added, bare or in a complex, may bond to spectators, and not if one of its ligands is their like. Any other bond to one counts as another species, and so as another step. Whether such a layer would form, or last at a process's temperature, isn't tested here.", "the_layer_alone_in_rev-vdW-DF2": {"copies_by_their_bonds": {"N to 3 Ir": 6}}, "known_errors": ["Against 9 binding energies of H, O and small molecules on Ru, Rh and Ir, derived from measurements, the mean absolute error was 0.33 eV (29% of the mean size) in rev-vdW-DF2, 0.49 (43%) in r²SCAN+rVV10, 0.33 (29%) in optB88-vdW and 0.29 (25%) in RPBE. In rev-vdW-DF2, all of them were too strong. RPBE's error is mostly that of NH₃ and two alkanes, which it binds too weakly or not at all. In rev-vdW-DF2, 7 differences between them of over 0.2 eV (0.61 on average) were 25% off, and 100% had the right sign. So rev-vdW-DF2 missed our pass mark (0.2 eV and 25%, with differences under 50% off and 85% right in sign). Trends between faces are barely tested. No measured case had a halogen, a precursor or a large ligand, or was on Mo or a compound.", "In all 26 whole reactions that were checked against tabulated enthalpies (of metal halides, carbonyls and RuO₄), all four methods put the way from the gaseous precursor to the film too far uphill, by a mean 1.6 to 1.9 eV a molecule (47% to 57% of the mean size). Their spread doesn't show this error, and how it's shared among the steps is unknown.", "That check is of clean faces. Among spectators only two values were checked, water's binding among O on Ru and CO's barrier to burning among O on Rh (with 0.44 of a layer, against the measured 0.5), and the mean absolute error was 0.18 eV (20% of the mean size) in rev-vdW-DF2, 0.33 (37%) in r²SCAN+rVV10, 0.18 (21%) in optB88-vdW and 0.27 (30%) in RPBE. These are too few for a pass.", "A lower arrangement may exist. A fragment that is no step's reactant has seldom had such a start.", "Of 161 random states and tops on covered faces, a search twice as long from another seed found one lower by over 0.1 eV for 29 (18%), by 1.12 eV at most, and only a higher one for 25. It found one for 1 of the 2 that had none.", "In 14 random cases with no spin in the narrower cells, VASP's r²SCAN+rVV10 gave the saddles' heights over their two ends within 0.008 eV of this program's on average (1.0% of their mean size), and 0.04 eV at worst."], "search": "The learned potential PET-MAD relaxed 69 starts, and then 32 changes to the lowest. One more had DFT's state on the clean face, held while the spectators settled. Some were set aside, as it broke up (48 starts); it bonded to a spectator (11 starts). Another learned potential relaxed the lowest again. DFT relaxed 5 of the proposed structures.", "reaction": "Ir(solid) + 12 HF(g) + 4 PH3(g) → Ir(PF3)4* + 12 H2(g)", "its_energy_eV": {"covered": {"rev-vdW-DF2": -8.39, "r²SCAN+rVV10": -9.88, "optB88-vdW": -9.17, "RPBE": -4.39, "range": "5.49 eV, 69% of their mean size (1.49 eV without RPBE)", "signs": "agree"}, "clean": {"rev-vdW-DF2": -8.85, "r²SCAN+rVV10": -10.86, "optB88-vdW": -9.38, "RPBE": -4.32}}, "rise_from_the_clean_face_eV": {"rev-vdW-DF2": 0.46, "r²SCAN+rVV10": 0.99, "optB88-vdW": 0.21, "RPBE": -0.07, "range": "1.06 eV, 245% of their mean size (0.78 eV without RPBE)", "signs": "differ, but only by RPBE's"}, "in_rev-vdW-DF2": {"bonded": "Ir to 1 Ir; P to 1 Ir; Ir to a spectator's N", "bonded_on_the_clean_face": "Ir to 3 Ir; F to 1 Ir (×3); P to 1 Ir (×3)", "bonds_to_the_slab_Å": {"Ir1–Ir(s)": [2.89], "P7–Ir(s)": [2.3]}, "own_bonds_Å": {"Ir1–P3": 2.33, "F2–P3": 1.57, "P3–F4": 1.57, "P3–F5": 1.57, "Ir1–P7": 2.44, "F6–P7": 1.6, "P7–F8": 1.75, "P7–F9": 1.75, "Ir1–P11": 2.24, "F10–P11": 1.56, "P11–F12": 1.56, "P11–F13": 1.57, "Ir1–P15": 2.26, "F14–P15": 1.56, "P15–F16": 1.55, "P15–F17": 1.57}, "bader_charge_e": 0.24, "bader_charges_e": {"Ir1": 0.15, "F2": -0.78, "P3": 2.48, "F4": -0.8, "F5": -0.8, "F6": -0.78, "P7": 1.9, "F8": -0.78, "F9": -0.78, "F10": -0.78, "P11": 2.57, "F12": -0.78, "F13": -0.79, "F14": -0.78, "P15": 2.54, "F16": -0.78, "F17": -0.79}, "work_function_eV": {"the_layer_alone": 5.92, "with_it": 5.41}, "wavenumbers_cm-1": "27 30 36 44 49 53 63 76 82 95 95 107 118 128 156 161 175 183 186 200 200 203 208 214 241 249 258 325 346 354 357 371 377 391 429 466 472 477 484 506 509 788 813 821 835 855 866 877 879 889 906", "to_the_nearest_spectators_Å": ["Ir1–N(l) 2.07", "F16–N(l) 2.84", "F6–N(l) 3.99"], "structure_Å": "Ir1 0.00 0.00 2.95; F2 -1.55 -2.04 4.98; P3 -1.32 -1.85 3.44; F4 -0.85 -3.30 3.11; F5 -2.82 -1.91 3.00; F6 2.25 2.73 3.41; P7 1.52 1.81 2.33; F8 0.22 2.97 2.47; F9 2.88 0.74 2.58; F10 -0.21 2.40 5.22; P11 -1.03 1.36 4.40; F12 -2.17 2.26 3.83; F13 -1.83 0.70 5.59; F14 2.37 0.30 5.22; P15 1.62 -0.74 4.34; F16 2.80 -1.63 3.86; F17 1.10 -1.68 5.49; Ir(s) 0.38 -0.44 0.11; Ir(s) 1.77 1.98 0.06; N(l) -1.04 0.44 1.21; N(l) 3.09 -2.00 1.06; N(l) 4.47 5.11 1.09"}, "notes": ["Ir(PF3)4* is bound differently on the clean face (Ir to 3 Ir; F to 1 Ir (×3); P to 1 Ir (×3)), so the two faces' values are of unlike states."], "doubts": ["Some of these results are doubtful; see the notes after them."], "notes_on_the_results": {"doubts": ["In rev-vdW-DF2 2 of 5 starts of Ir(PF3)4* didn't stay as they were. The lowest of those became Ir(PF2)(PF3)2* + PF3* + F*, 1.67 eV below the given state, which may be short-lived.", "In rev-vdW-DF2 1 of 3 starts of Ir(PF3)4* on the clean face didn't stay as they were. The lowest of those became Ir(PF2)(PF3)2* + PF3* + F*, 1.99 eV below the given state, which may be short-lived."]}, "run_times": ["a search for a fragment's layers with the learned potential PET-MAD (181 atoms): 3,808 s on 16 vCPUs (Intel Xeon).", "anneals by molecular dynamics, and relaxations with a learned potential, and not DFT (156 atoms): 113 s on one shared H100.", "relaxations with a learned potential, and not DFT, 2 runs (156 to 173 atoms): 1 to 3 s each on one shared H100.", "rev-vdW-DF2 relaxation of a slab in our DFT code, 9 runs (156 to 173 atoms): 243 to 3,569 s each on 16 vCPUs (AMD EPYC, Intel Xeon).", "a run of our DFT code that needed more memory, 4 runs (156 to 173 atoms): 254 to 461 s each on 16 vCPUs (AMD EPYC, Intel Xeon).", "rev-vdW-DF2 single point on a slab in our DFT code, with a search for lower electronic states, 4 runs (156 to 173 atoms): 876 to 1,382 s each on 32 vCPUs (AMD EPYC, Intel Xeon).", "a search for a fragment's poses with the learned potential PET-MAD (167 atoms): 2,857 s on 16 vCPUs (AMD EPYC).", "a search for a fragment's poses among spectators with the learned potential PET-MAD (173 atoms): 1,403 s on 16 vCPUs (AMD EPYC).", "a search for spectators' places around a held fragment with the learned potential PET-MAD (173 atoms): 105 s on 16 vCPUs (AMD EPYC).", "r²SCAN+rVV10 single point on a slab in our DFT code, with a search for lower electronic states, 2 runs (156 to 173 atoms): 657 to 1,104 s each on 16 vCPUs (Intel Xeon).", "optB88-vdW single point on a slab in our DFT code, with a search for lower electronic states, 2 runs (156 to 173 atoms): 235 to 620 s each on 16 vCPUs (AMD EPYC, Intel Xeon).", "RPBE single point on a slab in our DFT code, with a search for lower electronic states, 2 runs (156 to 173 atoms): 156 to 245 s each on 16 vCPUs (AMD EPYC, Intel Xeon).", "rev-vdW-DF2 single point on a slab in our DFT code, with a search for lower electronic states (156 atoms): 117 s on 16 vCPUs (Intel Xeon).", "rev-vdW-DF2 force constants of an adsorbate by finite differences in our DFT code, 3 runs (173 atoms): 1,591 to 2,391 s each on 16 vCPUs (AMD EPYC, Intel Xeon)."]}